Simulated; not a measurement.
{"formula": "C6H8Cl3NO", "space_group": "P2_1/c", "property": "band gap", "method": {"name": "HSE06, without phonons or spin–orbit coupling, but for the values that name the coupling", "program": "dft", "known_error": "In our tests on crystals of molecules or rare-gas atoms, HSE06's gap was 2 to 4.6 eV narrower than our G₀W₀'s and 3.8 narrower than one measured band gap, though 0.3 above one edge of absorption."}, "notes": ["Coordinates of k are in the reciprocal axes of the conventional cell."], "values": {"band_gap_eV": 4.62, "gap_type": "indirect", "valence_top_at": "zone-boundary point k = (0.5, 0, 0)", "conduction_bottom_at": "zone-boundary point k = (0.5, 0.5, 0)", "least_direct_gap_eV": 4.71, "least_direct_gap_at": "zone-boundary point k = (0.5, 0.5, 0)", "band_gap_with_spin_orbit_eV": 4.62}, "structure": {"cell": {"a": 7.527, "b": 6.321, "c": 19.809, "beta": 106.3}, "sites": [["C", "4e", 0.1411, 0.1709, 0.4367], ["C", "4e", 0.1719, 0.1974, 0.5086], ["C", "4e", 0.2039, 0.5108, 0.9109], ["C", "4e", 0.2626, 0.0411, 0.5547], ["C", "4e", 0.2947, 0.6682, 0.9565], ["C", "4e", 0.3223, 0.6405, 0.0282], ["H", "4e", 0.0366, 0.5925, 0.8132], ["H", "4e", 0.1241, 0.1609, 0.0289], ["H", "4e", 0.1903, 0.0968, 0.3097], ["H", "4e", 0.2631, 0.6551, 0.825], ["H", "4e", 0.2842, 0.0606, 0.6107], ["H", "4e", 0.3443, 0.6916, 0.436], ["H", "4e", 0.3434, 0.5469, 0.2804], ["H", "4e", 0.513, 0.6998, 0.298], ["O", "4e", 0.3994, 0.6663, 0.3103], ["N", "4e", 0.1724, 0.5401, 0.8361], ["Cl", "4e", 0.0234, 0.1373, 0.879], ["Cl", "4e", 0.2224, 0.2252, 0.7212], ["Cl", "4e", 0.4344, 0.6647, 0.586]], "relaxed_in": "r²SCAN+rVV10", "starting_structure": "a measured one from the Crystallography Open Database"}, "ground_state": {"method": "r²SCAN+rVV10", "program": "dft", "energy_above_hull_meV_per_atom": 184, "band_gap_eV": 3.81, "magnetic_order": "none"}, "notes_on_the_results": {"notes": ["Spin–orbit coupling doesn't change the gap in r²SCAN on this structure, and so is taken not to change HSE06's."]}, "run_times": {"this_property": ["HSE06 single point with band energies (76 atoms, 9 k-points, bands at 7 k-points): 55 s on 32 vCPUs (Intel Xeon).", "r²SCAN single point, 2 runs (76 atoms): 13 s (12 k-points) and 32 s (50 k-points) on 16 vCPUs (Intel Xeon).", "r²SCAN single point with band energies, 3 runs (76 atoms, 12 k-points): from 26 s (bands at 17 k-points) to 58 s (bands at 54 k-points) on 16 vCPUs (Intel Xeon), summing to 2.1 min.", "r²SCAN+SOC single point with band energies (76 atoms, 12 k-points, with a search for the band edges over many further k-points): 79 s on 16 vCPUs (Intel Xeon).", "Together these used 97 vCPU-minutes.", "Of these, the runs added for a study of the band edges with spin–orbit coupling (methods run: r²SCAN, r²SCAN+SOC) used 67 vCPU-minutes.", "A calculation may also rest on runs that weren't added for it."]}}